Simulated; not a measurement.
{"formula": "SrAuSbTe3", "space_group": "P2_1/m", "property": "refractive index and optical absorption", "method": {"name": "r²SCAN+rVV10 by independent particles, moved to HSE06's gap, without excitons, local fields, phonons or spin–orbit coupling", "program": "dft", "known_error": "In our tests on 54 crystals with direct gaps over 1.2 eV, it missed the refractive index measured below the gap by 3% on average, while Abbe numbers were about a quarter too high, and absorption near the edge was often only half the measured."}, "notes": ["If p, d or f levels of Au, Sb and Te form a band edge, spin–orbit coupling mixes them, which can brighten a weak or forbidden transition, though not one that parity forbids, and can shrink the spread between polarisations.", "Coordinates of k are in the reciprocal axes of the conventional cell.", "The remaining notes are on the crystal's structure and ground state.", "Without spin–orbit coupling, a narrow gap in r²SCAN+rVV10 of a compound of Sb, Te, Hg or Tl can be too wide as well as too narrow.", "With spin–orbit coupling a gap in r²SCAN+rVV10 is usually too narrow, so it needn't be nearer the real one than the gap without."], "caution": "Some of these results are doubtful; see the notes after them.", "values": {"refractive_index_at_long_wavelengths": 3.81, "electronic_permittivity": 14.6, "refractive_index_at_589_nm": 4.85, "refractive_index_at_589_nm_by_polarisation": {"at 42° from a": 4.69, "along b": 4.83, "at 31° from c": 5.05}, "birefringence_at_long_wavelengths": 0.208, "birefringence_at_589_nm": 0.362, "abbe_number": null, "onset_of_direct_absorption_at_1_per_μm_eV": 1.38, "onset_above_band_gap_eV": 0.53, "onset_of_direct_absorption_at_10_per_μm_eV": 1.74, "direct_absorption_at_589_nm_per_μm": 27, "efficiency_of_an_ideal_solar_cell_0.5_μm_thick_by_direct_absorption_percent": 19.6}, "structure": {"cell": {"a": 8.84, "b": 4.407, "c": 9.753, "beta": 101.02}, "sites": [["Sr", "2e", 0.1704, 0.25, 0.2659], ["Au", "2e", 0.0691, 0.25, 0.5816], ["Sb", "2e", 0.6637, 0.25, 0.1462], ["Te", "2e", 0.1062, 0.25, 0.8808], ["Te", "2e", 0.5761, 0.25, 0.8344], ["Te", "2e", 0.7382, 0.25, 0.4718]], "relaxed_in": "r²SCAN+rVV10", "starting_structure": "a calculated one from the Alexandria database"}, "ground_state": {"method": "r²SCAN+rVV10", "program": "dft", "energy_above_hull_meV_per_atom": 88, "magnetic_order": "none"}, "notes_on_the_results": {"notes": ["Every transition is moved up by 0.31 eV, which makes the least direct gap 0.99 eV, as in HSE06. The band gap in HSE06 is 0.85 eV, and without phonons nothing is absorbed between the two.", "The transition across r²SCAN+rVV10's least direct gap, at a point near k = (0.52, 0, −0.14), is weak: its Kane energy 2|p|²/m is 0.01 eV, as a mean over polarisations. The first transition at that point whose mean Kane energy is 1 eV or more lies 0.89 eV higher.", "Direct absorption that is under 1 per μm, but can still matter in a thick piece, begins at the least direct gap of 0.99 eV.", "Some polarisation reaches 1 per μm at 1.10 eV, and at 1.49 eV all of them do, a spread of 0.39 eV. The first polarisation lies along b and the last perpendicular to the ab plane, 90° apart. In between, the strongest absorption falls back to 1.2 per μm, at 1.36 eV.", "Up to 8 eV, the mean ε₂, smoothed by 0.1 eV, has a peak of 24 at 3.0 eV.", "Light of 589 nm lies above the direct gap, so the index there is the real part of a complex one, which we haven't tested and which can change fast with the wavelength. The mean index doesn't rise from 656 nm to 486, where it is 4.97 and 4.78, so it has no Abbe number.", "Sunlight (AM1.5G) offers 52.3 mA/cm² above the band gap of 0.85 eV, of which a film 500 nm thick on a mirror, with no reflection at its front, absorbs 38.2 by direct transitions. With only the radiative loss of a perfect absorber with that gap, a film's efficiency would be 19.6%.", "Spin–orbit coupling, which is left out, narrows the least direct gap by 0.18 eV, and may move the onsets by as much.", "The onsets share the error of HSE06's gap. In our tests on 27 semiconductors to which it gave under 1 eV, HSE06 missed the measured gap by 0.2 eV on average."]}, "run_times": {"this_property": ["HSE06 single point with band energies (12 atoms, 48 k-points, bands at 7 k-points): 33 s on 32 vCPUs (AMD EPYC).", "r²SCAN+rVV10 single point with independent-particle optics (12 atoms, 90 k-points, 45-point k-mesh for the optics, 168 bands, k·p interpolation between the k-points): 35 s on 16 vCPUs (AMD EPYC).", "r²SCAN+rVV10 single point with independent-particle optics (12 atoms, 90 k-points, 1 k-point for the optics, 30 empty bands): 18 s on 16 vCPUs (AMD EPYC).", "Together these used 32 vCPU-minutes."]}}